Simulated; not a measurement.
{"formula": "K4InPu3O12", "space_group": "P-1", "property": "electric field gradients and quadrupole couplings", "method": {"name": "r²SCAN+U (U = 1 eV on Pu)", "program": "dft", "known_error": "In our tests on 74 crystals, none a known magnet or with a U, 83 quadrupole couplings lay typically 10% from the measured ones, but small ones can be far off, and in four salts with nearly degenerate d orbitals Fe's Mössbauer splittings were mostly 1.6 to 3 times too large."}, "notes": ["The gradients are for atoms at rest. Vzz is the tensor's principal value of largest size. A coupling is the size of eQVzz/h, for the isotope's tabulated quadrupole moment Q (Stone, IAEA, INDC(NDS)-0833, 2021). A site's number counts its element's sites in the structure's order.", "Spin–orbit coupling is left out, which can move the gradients at and beside In and Pu. In our tests it moved some heavy elements' by next to nothing, and Bi's in Bi₂Se₃ by over half.", "The gradients are those of the magnetic state, whose order, uneven filling of the orbitals or slight distortion can give a site a gradient or an asymmetry that the structure's symmetry forbids. Where it makes a site's atoms differ, the largest is given. An NQR line leaves out the hyperfine field of that order, which would split it.", "The remaining notes are on the crystal's structure and ground state.", "The crystal's structure is within 0.1 Å of space group C2/m.", "With spin–orbit coupling a gap in r²SCAN+U is usually too narrow, so it needn't be nearer the real one than the gap without.", "r²SCAN+U can choose the wrong magnetic order, or give one to a crystal that really has none.", "With a U, an order of the f orbitals can distort a crystal far more than it really does."], "caution": "The crystal's structure or ground state is in some doubt; see the notes after the results.", "structure": {"cell": {"a": 7.298, "b": 7.317, "c": 7.318, "alpha": 109.36, "beta": 109.61, "gamma": 109.33}, "sites": [["K", "1a", 0, 0, 0], ["K", "1e", 0.5, 0.5, 0], ["K", "1f", 0.5, 0, 0.5], ["K", "1g", 0, 0.5, 0.5], ["In", "1b", 0, 0, 0.5], ["Pu", "1c", 0, 0.5, 0], ["Pu", "1d", 0.5, 0, 0], ["Pu", "1h", 0.5, 0.5, 0.5], ["O", "2i", 0.0008, 0.7326, 0.236], ["O", "2i", 0.2454, 0.7575, 0.9898], ["O", "2i", 0.251, 0.5106, 0.2401], ["O", "2i", 0.2573, 0.2634, 0.4906], ["O", "2i", 0.2614, 0.0107, 0.7529], ["O", "2i", 0.4997, 0.2634, 0.2646]], "relaxed_in": "r²SCAN+U (U = 1 eV on Pu)", "starting_structure": "a calculated one from the Alexandria database"}, "values": {"sites": {"K1": {"Vzz_1e21_V_per_m2": 0.53, "asymmetry": 0.73, "isotope": "39K", "quadrupole_coupling_size_MHz": 0.778, "highest_NQR_line_MHz": 0.422}, "K2": {"Vzz_1e21_V_per_m2": 0.75, "asymmetry": 0.5, "isotope": "39K", "quadrupole_coupling_size_MHz": 1.09, "highest_NQR_line_MHz": 0.569}, "K3": {"Vzz_1e21_V_per_m2": 0.66, "asymmetry": 0.61, "isotope": "39K", "quadrupole_coupling_size_MHz": 0.968, "highest_NQR_line_MHz": 0.513}, "K4": {"Vzz_1e21_V_per_m2": 0.44, "asymmetry": 0.33, "isotope": "39K", "quadrupole_coupling_size_MHz": 0.638, "highest_NQR_line_MHz": 0.325}, "In": {"Vzz_1e21_V_per_m2": -12.0, "asymmetry": 0.13, "Vzz_axis": "towards a neighbouring O", "isotope": "115In", "quadrupole_coupling_size_MHz": 224, "highest_NQR_line_MHz": 37.3}, "Pu1": {"Vzz_1e21_V_per_m2": null}, "Pu2": {"Vzz_1e21_V_per_m2": null}, "Pu3": {"Vzz_1e21_V_per_m2": null}, "O1": {"Vzz_1e21_V_per_m2": 7.33, "asymmetry": 0.32, "isotope": "17O", "quadrupole_coupling_size_MHz": 4.53, "highest_NQR_line_MHz": 1.33}, "O2": {"Vzz_1e21_V_per_m2": 4.34, "asymmetry": 0.34, "isotope": "17O", "quadrupole_coupling_size_MHz": 2.69, "highest_NQR_line_MHz": 0.789}, "O3": {"Vzz_1e21_V_per_m2": 5.07, "asymmetry": 0.57, "isotope": "17O", "quadrupole_coupling_size_MHz": 3.14, "highest_NQR_line_MHz": 0.892}, "O4": {"Vzz_1e21_V_per_m2": 7.29, "asymmetry": 0.43, "isotope": "17O", "quadrupole_coupling_size_MHz": 4.51, "highest_NQR_line_MHz": 1.31}, "O5": {"Vzz_1e21_V_per_m2": 7.54, "asymmetry": 0.33, "isotope": "17O", "quadrupole_coupling_size_MHz": 4.67, "highest_NQR_line_MHz": 1.37}, "O6": {"Vzz_1e21_V_per_m2": 5.56, "asymmetry": 0.62, "isotope": "17O", "quadrupole_coupling_size_MHz": 3.44, "highest_NQR_line_MHz": 0.969}}}, "ground_state": {"method": "r²SCAN+U", "program": "dft", "energy_above_hull_meV_per_atom": 51, "magnetic_order": "antiferromagnetic", "kind_of_order_is_decided_in_this_method": false}, "notes_on_the_results": {"notes": ["In 10²¹ V/m², Vzz comes out as +23.2 (asymmetry 0.31) at Pu1, +16.3 (asymmetry 0.49) at Pu2 and +13.9 (asymmetry 0.11) at Pu3. That isn't given as a value, since the f shell may be partly filled, and this calculation can't be relied on for which of its orbitals are filled.", "By Löwdin's projections, In's p orbital along the axis of Vzz holds 0.42 electrons, and the two across it 0.40 each on average. These counts move charge from anions to cations, so they compare only between sites with like neighbours, and to about 0.03 electron. In our tests an imbalance of under 0.2 electron followed the gradient poorly.", "The remaining notes are on the crystal's structure and ground state.", "The crystal's relaxation began in space group Im-3m with 20 atoms in the primitive cell, and didn't keep that symmetry.", "The ground state's moments on plutonium are the spins alone, without the orbital moments that spin–orbit coupling brings. The real moments on plutonium, and their order, may be quite different, or they may vanish.", "The magnetic order is undecided, since the lowest states are too close to rank with confidence.", "The gap depends on the order: in r²SCAN+U and on the same k-points, another state, with a net moment of 1.0 μB per formula unit, has a gap that is 0.07 eV narrower.", "The electrons with a U may settle in several states, and this is the lowest that a search found in this cell.", "The ground state's band edges weren't searched for again with spin–orbit coupling, so its gap with that may be too wide."]}, "run_times": {"this_property": ["r²SCAN+U single point with electric field gradients (40 atoms, 90 k-points, spin-polarised): 3.8 min on 16 vCPUs (Intel Xeon).", "r²SCAN+U single point (40 atoms, 90 k-points, spin-polarised): 5.7 min on 16 vCPUs (Intel Xeon).", "Together these used 2.5 vCPU-hours."]}}